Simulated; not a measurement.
{"formula": "FeSi", "space_group": "P2_13", "property": "relaxed structure and ground state", "method": {"name": "r²SCAN-L", "program": "VASP 6.6.1", "in_general": "The crystal is relaxed with density functional theory in VASP, a plane-wave PAW code, using r²SCAN-L, a meta-GGA functional that takes the density's Laplacian in place of the orbitals' kinetic energy, with spin. DFT starts from a learned potential's guess (PET-MAD or PET-OMat) where that lies near the starting structure, and from the starting structure too where the guess goes far. A few collinear magnetic orders are tried wherever a moment survives, and the relaxation keeps the starting symmetry unless such an order lowers it. All this is at 0 K, for perfectly ordered crystals, without zero-point energy, spin–orbit coupling, a Hubbard U or long-range dispersion forces. VASP gives the energies, forces and stresses, and our own optimiser moves the atoms and the cell, with the stress corrected for the finite cutoff. With moments it converges badly in VASP at these settings. In our tests on 16 small magnets a tenth of its runs failed, and only four crystals had a result after four or more hours on 16 CPUs. Four elements that it doesn't take here converged in it to energies that seem too low by over 0.1 eV per atom, and a compound could do the same.", "caveats": ["In our tests this functional took one or more elements, which it isn't run on, to energies that seem too low by over 0.1 eV per atom. A compound could do the same."]}, "structure": {"cell": {"a": 4.426}, "sites": [["Fe", "4a", 0.1138, 0.1138, 0.1138], ["Si", "4a", 0.4091, 0.4091, 0.4091]], "relaxed_in": "r²SCAN-L", "starting_structure": "a calculated one from the Materials Project", "before_relaxation": {"space_group": "P2_13", "cell": {"a": 4.402}, "sites": [["Fe", "4a", 0.1131, 0.1131, 0.1131], ["Si", "4a", 0.4087, 0.4087, 0.4087]]}}, "values": {"volume_Å3_per_atom": 10.84, "density_g_per_cm3": 6.43, "formation_energy_eV_per_atom": -0.311, "band_gap_eV": 0.24, "least_direct_gap_eV": 0.25, "magnetic_order": "none"}, "notes_on_the_results": {"notes": ["Relaxed FeSi: space group P2_13, 8 atoms in the primitive cell, 10.84 Å³ per atom, 6.43 g/cm³", "Neighbours: Fe has 7 Si (1 at 2.26, 3 at 2.30 and 3 at 2.49 Å) and 6 Fe at 2.71 Å. Si has 7 Fe (1 at 2.26, 3 at 2.30 and 3 at 2.49 Å). The shortest Si–Si distance is 2.74 Å.", "Formation energy: −0.311 eV per atom, from ferromagnetic bcc Fe (space group Im-3m) and Si (space group Fd-3m).", "Magnetism: no moments.", "This is the lowest state found from 13 collinear starts. With the full k-points, this state lies 129 meV per Fe below parallel spins.", "Band gap (r²SCAN-L): 0.24 eV, indirect, from a point near k = (0.33, 0.05, 0) to a point near k = (0.36, 0.02, 0.14). At their nearest, the two edges' k-points lie 0.21 Å⁻¹ apart. The least direct gap is 0.25 eV, at a point near k = (0.38, 0.08, 0.01). Here k is in the reciprocal axes of the conventional cell."]}, "run_times": {"this_calculation": ["VASP, r²SCAN-L single point, 11 runs: from 45 s (8 atoms, 108 k-points, light settings) to 7.1 min (16 atoms, 4×4×4 k-mesh, spin-polarised, light settings) on 4 vCPUs (AMD EPYC), summing to 32 min.", "VASP, r²SCAN-L single point, 10 runs (spin-polarised): from 3.9 min (16 atoms, 64 k-points, light settings) to 41 min (16 atoms, 128 k-points, light settings) on 16 vCPUs, summing to 2.3 h.", "The learned potential PET-OMat, finite-difference Hessian to precondition DFT's relaxation, 3 runs: from 8 s (8 atoms) to 10 s (16 atoms) on 4 vCPUs, summing to 27 s.", "VASP, r²SCAN-L relaxation (8 atoms, 108 k-points, 3 steps): 2.9 min on 4 vCPUs (AMD EPYC).", "VASP, r²SCAN-L relaxation, with its SCF unconverged, 4 runs (spin-polarised): from 37 min (8 atoms, 250 k-points) to 2.8 h (16 atoms, 48 k-points) on 16 vCPUs, summing to 5.7 h.", "VASP, check of an input that wasn't run, unfinished, 3 runs: 2 s each on 16 vCPUs, summing to 6 s.", "VASP, r²SCAN-L single point, with its SCF unconverged, 2 runs (16 atoms, 120 k-points, spin-polarised): 84 min to 2.0 h each on 16 vCPUs (AMD EPYC).", "VASP, r²SCAN-L single point with band energies (8 atoms, 250 k-points, bands at 152 k-points): 4.2 min on 4 vCPUs (AMD EPYC).", "Together these used 185 vCPU-hours."]}}